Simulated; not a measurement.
{"formula": "Ba3La2Cr2Ti3O15", "space_group": "Cmmm", "property": "effective masses", "method": {"name": "r²SCAN+U without spin–orbit coupling or phonons, as the bare bands' conductivity masses, averaged over each edge's carriers at 300 K", "program": "The DFT code and BoltzTraP2 26.3.1"}, "notes": ["A carrier's mass is the harmonic mean over directions.", "The distance to the next band is the least at one k-point, among the states within 0.1 eV of the edge.", "The moments are held in their order, which a real crystal may have lost at 300 K. Another order, even of nearly the same energy, can halve or double a heavy mass.", "Values are capped at 50 mₑ. A heavier mass is only rough, and the interpolation's noise can make it far too light.", "These masses can depend strongly on the U, and with the same U two codes differed by a quarter in one of our tests. Real carriers in such a crystal may hop as small polarons, which are left out.", "The remaining notes are on the crystal's structure and ground state.", "In our tests on oxides, the gap in r²SCAN with a U missed measured ones by 0.5 eV on average, and was about as often too wide as too narrow.", "r²SCAN+U can choose the wrong magnetic order, or give one to a crystal that really has none."], "caution": "Some of these results are doubtful; see the notes after them.", "values": {"electron_mass_mₑ": 2.0, "electron_masses_by_direction_mₑ": {"along c": 0.72, "along a": 9.3, "along b": "over 50"}, "electron_density_of_states_mass_mₑ": 5.3, "effective_density_of_conduction_states_at_300_K_per_cm3": 3e+20, "distance_to_the_next_conduction_band_of_its_spin_eV": 0.0, "hole_mass_mₑ": 6.9, "hole_masses_by_direction_mₑ": {"along a": 3.4, "along c": 7.7, "along b": "over 50"}, "hole_density_of_states_mass_mₑ": 10, "effective_density_of_valence_states_at_300_K_per_cm3": 8.2e+20, "distance_to_the_next_valence_band_of_its_spin_eV": 0.0}, "structure": {"cell": {"a": 5.611, "b": 27.81, "c": 3.951}, "sites": [["Ba", "2a", 0, 0, 0], ["Ba", "4i", 0, 0.3977, 0], ["La", "4i", 0, 0.2029, 0], ["Cr", "4j", 0, 0.2988, 0.5], ["Ti", "2c", 0.5, 0, 0.5], ["Ti", "4j", 0, 0.1025, 0.5], ["O", "2b", 0.5, 0, 0], ["O", "4f", 0.25, 0.25, 0.5], ["O", "4i", 0, 0.1042, 0], ["O", "4i", 0, 0.295, 0], ["O", "8q", 0.2366, 0.1533, 0.5], ["O", "8q", 0.2494, 0.4489, 0.5]], "relaxed_in": "r²SCAN+U (U = 1 eV on Cr and 1.4 eV on Ti)", "starting_structure": "a calculated one from the Materials Project"}, "ground_state": {"method": "r²SCAN+U", "program": "dft", "energy_above_hull_meV_per_atom": 13, "magnetic_order": "antiferromagnetic"}, "notes_on_the_results": {"notes": ["Electrons: 0.72 mₑ along c, 9.32 along a and 430 along b, with a harmonic mean of 2.00. Their density-of-states mass, with all bands and valleys, is 5.27 mₑ. At the edge's own wavevector, the next band of its spin lies 0.01 eV higher. Among the states within 0.1 eV of the edge, that vertical distance falls to zero.", "Holes: 3.40 mₑ along a, 7.74 along c and 100 along b, with a harmonic mean of 6.93. Their density-of-states mass, with all bands and valleys, is 10.2 mₑ. At the edge's own wavevector, the next band of its spin lies 0.15 eV lower. Among the states within 0.1 eV of the edge, that vertical distance falls to zero.", "The magnetic cell is twice as large as the crystal's primitive cell. That folds the bands, so the next band can be the same one, brought from another wavevector."], "on_the_method": {"known_error": "We have no test on magnets or on bands as narrow as its holes', whose masses depend strongly on the functional and the U, and whose real carriers often hop as small polarons."}}, "run_times": {"this_property": ["r²SCAN+U single point with band energies, 7 runs (50 atoms, 60 k-points, spin-polarised): from 1.7 min (bands at 24 k-points) to 6.3 min (bands at 247 k-points) on 16 vCPUs (AMD EPYC), summing to 27 min.", "BoltzTraP2, band interpolation and Boltzmann transport (50 atoms, 20 bands, 389 irreducible k-points): 5 s on 4 vCPUs (AMD EPYC).", "Together these used 7.1 vCPU-hours."]}}